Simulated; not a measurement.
{"title": "On β-ZrF₄(100) with one added ZrF₄ unit, one Zr atom takes 3 HCOO in exchange for the surface's halide", "sort": "ligand exchange", "process": "A model of a step in thermal atomic layer etching. Materials and reagents are varied systematically, so this pair needn't be a known or workable etch.", "surface": "β-ZrF₄(100) with one added ZrF₄ unit. The reacting atom is the added Zr. As prepared it has 6 F as neighbours, of which 2 F are terminal. But the starting surface here is a rebuilt form that a search found, 0.06 eV below the prepared one in r²SCAN+rVV10, in which the Zr atom has 6 F as neighbours.", "notation": "Each energy is that of its equation's right side less the left, so it's negative where energy is released. What isn't in square brackets is a gas.", "series": [{"series": "On fluorides and fluorinated surfaces, a metal atom takes 3 HCOO in exchange for the surface's halide", "what_changes": "the surface", "here": "β-ZrF₄(100) with one added ZrF₄ unit"}, {"series": "On surfaces of ZrF₄, a metal atom takes 3 HCOO in exchange for the surface's halide", "what_changes": "the face or the site", "here": "β-ZrF₄(100) with one added ZrF₄ unit"}, {"series": "On β-ZrF₄(100) with one added ZrF₄ unit, one Zr atom takes 3 of an anionic ligand in exchange for the surface's halide", "what_changes": "the ligand", "here": "HCOO"}, {"series": "On β-ZrF₄(100) with one added ZrF₄ unit, one Zr atom takes one HCOO after another", "what_changes": "their number", "here": 3}], "method": {"slab": "The slab was cut from the crystal, at r²SCAN+rVV10's lattice, as a stoichiometric and nonpolar one whose ending the learned potential PET-MAD chose. Both its sides were relaxed in r²SCAN+rVV10 before its lowest atoms were held. One formula unit was then put on top, in the lowest place that the potential found, as a model of a rough surface. A search with that potential then led to a lower form of its top, which DFT confirmed and relaxed. For this record DFT relaxed all but the 54 held atoms of the slab's 165 (Zr₃₃F₁₃₂), in a periodic cell of 12.59 by 12.59 Å at 75° (1.54 nm²) that is 35 Å high.", "dft": "Plane-wave PAW DFT in our DFT code, with a cutoff of 570 eV (around which the plane waves fade out), the Γ point alone, Gaussian smearing of 0.02 eV and a dipole correction. Each gas is one molecule in a box, at the same cutoff. Structures were converged on r²SCAN+rVV10's own forces, to 0.03 eV/Å unless a doubt says otherwise, by our optimiser, in which a learned potential only chooses the next point. Each energy is then a single point with a search for lower electronic states, magnetic ones included. The values in HSE06-D3(BJ), rev-vdW-DF2, RPBE and ωB97M-V are such single points on r²SCAN+rVV10's structures, and not those methods' own minima or saddles. RPBE has no dispersion term, so can put a state that dispersion binds, as it does a large adsorbed molecule, far too high.", "search": "Each changed surface was searched with the potential PET-MAD-S 1.6, learned from r²SCAN without spin, with D3(BJ) added, in 432 to 576 relaxations from random starts, short hot dynamics, ligands placed anew and hops of anions. Only forms in which every ligand is whole and bonded to the reacting atom, and no other metal atom has moved by over 1.6 Å, were counted. Those counts include a deeper search, from new starts and with more moves of anions, for the surface with 2 HCOO on its Zr atom and 2 F fewer, the surface with 3 HCOO on its Zr atom and 3 F fewer and the surface without its Zr atom and 4 F. The vacancy was also searched without the limit on moves, which gained 0.1 eV at most. More starts were then made from these states' forms and their relatives' (with other ligands, or more or fewer, on this slab or a like one), and most were first relaxed and ranked with a second learned potential. Such a start led DFT to the given form of [the starting surface]. This record's counts and times leave out that ranking, and the starts that weren't kept. Molecules' shapes and spins were searched with the learned potential OrbMol-v2. DFT relaxed the lowest one or few of each, and its own lowest is given. A lower form may exist.", "crystal": "The bulk crystal is ZrF₄ in the space group C2/c, relaxed in r²SCAN+rVV10, with a 3×3×4 mesh of k-points."}, "known_errors": ["This sort missed our check against the temperatures at which chlorosilanes and TiCl₄ begin to etch fluoride powders, which tests only an order. Over 17 cases, the energy of an atom's whole removal from one flat face in r²SCAN+rVV10 put 28 of 38 like pairs (74%) in the measured order, where the mark was 75% and chance gives 50%. Those cases rest on seven slabs, and no other ligand or sort of surface was tested.", "A search with twice the effort and another seed led DFT to a form of one of the changed surfaces over 0.1 eV lower in 11 of 46 repeated cases (by up to 1.33 eV). Those repeats were made without any deeper search. On halides, slabs with 1.5 to 2.1 times the atoms changed 12 cases' energies by 0.076 eV on average (2.1% of their mean size), and by at most 0.22. VASP, on the same structures and where it found the same total moments, changed 26 cases' energies by 0.035 eV on average (1.3% of their mean size), and by at most 0.18. A finer k-mesh changed 24 cases' energies by 0.007 eV on average (0.2% of their mean size), and by at most 0.08.", "With two or more ligands on the atom, one search alone can miss a far lower form. ", "Molecules and crystals passed our check of the changes between like cases, against measured or tabulated enthalpies, which include the vibrations that these energies lack. r²SCAN+rVV10's mean errors, with their shares of the enthalpies' mean size, were 0.17 eV (5%) for 19 sublimations of halides, 0.10 eV (9%) for 13 gaseous dimers and adducts, 0.31 eV (33%) for 9 gas reactions that each exchange two to four F for Cl (half of it from InF₃ alone) and 0.33 eV (35%) for 4 reactions that form gaseous acetylacetonates. In the first two groups its values mostly lie above the enthalpies. On r²SCAN+rVV10's structures the four shares were 4, 8, 50 and 52% in HSE06-D3(BJ); 11, 10, 39 and 46% in rev-vdW-DF2; 43, 42, 41 and 53% in RPBE; 4, 5, 35 and 24% in ωB97M-V.", "Energies are electronic ones, extrapolated to no smearing, with no zero-point, thermal or entropy terms and no spin–orbit coupling. They hold for this slab and coverage, and the slab's size wasn't varied for this case.", "These are differences between minima. No barrier was calculated, nor any decomposition of the ligands, and each gas is the one written molecule, though some would condense or form larger ones."], "values": [{"quantity": "energy to take up the last ligand from its acid", "definition": "[the surface with 2 HCOO on its Zr atom and 2 F fewer] + HCOOH → [the surface with 3 HCOO on its Zr atom and 3 F fewer] + HF", "eV": {"r²SCAN+rVV10": -0.07, "HSE06-D3(BJ)": -0.18, "rev-vdW-DF2": -0.08, "RPBE": -0.01, "ωB97M-V": -0.09}, "agreement": "The 4 methods with dispersion agree on the sign, and span 0.11 eV."}, {"quantity": "energy for the atom to leave with its ligands", "definition": "[the surface with 3 HCOO on its Zr atom and 3 F fewer] → [the surface without its Zr atom and 4 F] + ZrF(HCOO)₃", "eV": {"r²SCAN+rVV10": 3.54, "HSE06-D3(BJ)": 3.22, "rev-vdW-DF2": 2.77, "RPBE": 0.48, "ωB97M-V": 3.65}, "agreement": "The 4 methods with dispersion agree on the sign, and span 0.88 eV, or 25% of r²SCAN+rVV10's value. RPBE, without dispersion, has the same sign as r²SCAN+rVV10."}, {"quantity": "energy for the atom to leave as its plain halide", "definition": "[the starting surface] → [the surface without its Zr atom and 4 F] + ZrF₄", "eV": {"r²SCAN+rVV10": 2.1, "HSE06-D3(BJ)": 1.54, "rev-vdW-DF2": 1.21, "RPBE": -0.87, "ωB97M-V": 2.12}, "agreement": "The 4 methods with dispersion agree on the sign, and span 0.91 eV, or 43% of r²SCAN+rVV10's value. RPBE, without dispersion, has the opposite sign to r²SCAN+rVV10."}, {"quantity": "energy of the whole removal from this site", "definition": "[the starting surface] + 3 HCOOH → [the surface without its Zr atom and 4 F] + ZrF(HCOO)₃ + 3 HF", "eV": {"r²SCAN+rVV10": 2.59, "HSE06-D3(BJ)": 2.14, "rev-vdW-DF2": 1.93, "RPBE": 0.43, "ωB97M-V": 2.57}, "agreement": "The 4 methods with dispersion agree on the sign, and span 0.66 eV, or 25% of r²SCAN+rVV10's value. RPBE, without dispersion, has the same sign as r²SCAN+rVV10."}, {"quantity": "energy of the whole removal from the bulk crystal", "definition": "[one Zr atom's share of the bulk crystal] + 3 HCOOH → ZrF(HCOO)₃ + 3 HF", "eV": {"r²SCAN+rVV10": 3.09, "HSE06-D3(BJ)": 2.89, "rev-vdW-DF2": 2.61, "RPBE": 1.67, "ωB97M-V": 3.08}, "agreement": "The 4 methods with dispersion agree on the sign, and span 0.48 eV, or 16% of r²SCAN+rVV10's value. RPBE, without dispersion, has the same sign as r²SCAN+rVV10."}], "notes": ["HSE06-D3(BJ), rev-vdW-DF2 and above all RPBE put the prepared surface below the rebuilt one, which shifts their values wherever only one side is rebuilt."], "states": {"about": "All of these are r²SCAN+rVV10's, unless a key names another method. An atom's number is its place in the cell, and a bonded neighbour is any atom within about 1.3 times the sum of the covalent radii. A slab's gap and edges are those of the whole thin slab at its k-points, surface states and underside included, so they aren't the material's own. Where a molecule has no bound empty level, its LUMO is a state of its box. The dipole is the whole cell's, and is positive where its positive end is on top. Numbers differ from state to state. Positions are those of the reacting atom, its ligands and their bonded neighbours, or of the atoms around a vacancy, with the vacuum along +z.", "each": [{"state": "the starting surface", "formula": "Zr₃₃F₁₃₂", "other_starts_relaxed_by_dft_lie_higher_by_eV": [0.06], "bonded_neighbours_Å": {"Zr161": "F164 1.88, F146 2.00, F165 2.04, F162 2.07, F141 2.07, F163 2.08"}, "bonds_that_tie_it_to_the_surface_Å": {"Zr161": [2.0, 2.04, 2.07, 2.07, 2.08]}, "bader_charges_e": {"Zr161": 2.88}, "gap_eV": {"r²SCAN+rVV10": 5.35, "HSE06-D3(BJ)": 6.89}, "band_edges_from_the_vacuum_eV": {"r²SCAN+rVV10": {"highest_filled": -10.2, "lowest_empty": -4.84}, "HSE06-D3(BJ)": {"highest_filled": -11.37, "lowest_empty": -4.48}}, "dipole_e_Å": 0.36, "positions_Å": "F141 9.02 8.54 17.37; F146 10.94 7.50 18.76; Zr161 9.47 8.69 19.39; F162 7.69 9.72 19.18; F163 10.50 10.39 18.79; F164 9.75 8.88 21.24; F165 8.31 7.00 19.41"}, {"state": "the surface with 2 HCOO on its Zr atom and 2 F fewer", "formula": "Zr₃₃C₂H₂O₄F₁₃₀", "other_starts_relaxed_by_dft_lie_higher_by_eV": [0.18, 0.26, 0.35], "bonded_neighbours_Å": {"Zr160": "F162 1.89, F161 2.07, F148 2.10, F163 2.11, F141 2.21, O168 2.16, O164 2.18"}, "bonds_that_tie_it_to_the_surface_Å": {"Zr160": [2.07, 2.1, 2.11, 2.21]}, "ligands'_bonds_to_metal_atoms_Å": ["HCOO: O164–Zr160 2.18, O166–Zr23 2.09", "HCOO: O168–Zr160 2.16, O170–Zr26 2.13"], "rise_from_its_starting_place_Å": 0.32, "bader_charges_e": {"Zr160": 2.87, "O164": -1.24, "O166": -1.25, "O168": -1.26, "O170": -1.24, "sum over the ligands": -1.28}, "gap_eV": {"r²SCAN+rVV10": 4.47, "HSE06-D3(BJ)": 5.79}, "dipole_e_Å": 0.61}, {"state": "the surface with 3 HCOO on its Zr atom and 3 F fewer", "formula": "Zr₃₃C₃H₃O₆F₁₂₉", "other_starts_relaxed_by_dft_lie_higher_by_eV": [0.05, 0.08, 0.2], "bonded_neighbours_Å": {"Zr158": "F161 1.88, F160 2.05, F159 2.12, F140 2.20, O171 2.18, O165 2.19, O167 2.20"}, "bonds_that_tie_it_to_the_surface_Å": {"Zr158": [2.05, 2.12, 2.2]}, "ligands'_bonds_to_metal_atoms_Å": ["HCOO: O163–Zr21 2.10, O165–Zr158 2.19", "HCOO: O167–Zr158 2.20, O169–Zr23 2.05", "HCOO: O171–Zr158 2.18, O173–Zr26 2.11"], "rise_from_its_starting_place_Å": 0.61, "bader_charges_e": {"Zr158": 2.84, "O163": -1.26, "O165": -1.25, "O167": -1.25, "O169": -1.27, "O171": -1.26, "O173": -1.25, "sum over the ligands": -1.94}, "gap_eV": {"r²SCAN+rVV10": 4.51, "HSE06-D3(BJ)": 5.82}, "band_edges_from_the_vacuum_eV": {"r²SCAN+rVV10": {"highest_filled": -8.73, "lowest_empty": -4.22}, "HSE06-D3(BJ)": {"highest_filled": -9.66, "lowest_empty": -3.83}}, "dipole_e_Å": 0.91, "positions_Å": "Zr21 6.21 9.59 17.89; Zr23 11.31 11.26 16.96; Zr26 12.33 7.22 17.13; F140 8.24 9.38 18.53; Zr158 9.56 8.41 20.00; F159 8.17 6.92 19.38; F160 10.49 7.56 18.38; F161 9.88 7.20 21.40; O163 6.05 9.53 19.98; C164 6.65 9.30 21.07; O165 7.81 8.89 21.21; H166 6.06 9.48 21.98; O167 9.72 10.55 20.49; C168 10.41 11.48 20.04; O169 11.13 11.40 19.00; H170 10.43 12.43 20.58; O171 11.67 8.83 20.35; C172 12.80 8.40 20.03; O173 13.07 7.65 19.05; H174 13.64 8.69 20.67"}, {"state": "HCOOH", "formula": "CH₂O₂", "bonded_neighbours_Å": {"H1": "O2 0.97"}, "bader_charges_e": {"H1": 0.59, "O4": -1.21}}, {"state": "HF", "formula": "HF", "bonded_neighbours_Å": {"H1": "F2 0.92"}, "bader_charges_e": {"H1": 0.72, "F2": -0.72}}, {"state": "the surface without its Zr atom and 4 F", "formula": "Zr₃₂F₁₂₈", "other_starts_relaxed_by_dft_lie_higher_by_eV": [0.28], "bonded_neighbours_Å": {"F141": "Zr21 1.88", "F160": "Zr23 1.87", "Zr21": "F141 1.88, F142 1.91, F114 2.12, F111 2.14, F127 2.17, F110 2.21, F128 2.25", "Zr30": "F147 1.87, F128 2.02, F117 2.04, F134 2.04, F139 2.05, F109 2.12", "Zr26": "F148 1.87, F118 2.07, F122 2.08, F120 2.08, F125 2.10, F126 2.15, F121 2.20", "Zr22": "8 F at 2.07 to 2.14"}, "gap_eV": {"r²SCAN+rVV10": 5.56, "HSE06-D3(BJ)": 7.06}, "dipole_e_Å": 0.02, "positions_Å": "Zr21 5.99 9.62 17.95; Zr22 8.85 8.41 15.14; Zr26 12.36 7.21 17.04; Zr30 7.30 5.73 17.91; F141 6.92 10.15 19.50; F160 11.33 11.30 18.92"}, {"state": "ZrF(HCOO)₃", "formula": "ZrC₃H₃O₆F", "other_starts_relaxed_by_dft_lie_higher_by_eV": [0.06], "bonded_neighbours_Å": {"Zr1": "F2 1.89, O13 2.18, O5 2.18, O7 2.19, O3 2.24, O9 2.24, O11 2.24, C8 2.56, C4 2.56, C12 2.56"}, "bader_charges_e": {"Zr1": 2.72, "F2": -0.68, "O3": -1.23, "O5": -1.23, "O7": -1.22, "O9": -1.25, "O11": -1.23, "O13": -1.23}, "homo_lumo_gap_eV": {"r²SCAN+rVV10": 5.37, "HSE06-D3(BJ)": 6.74}, "positions_Å": "Zr1 8.99 8.61 8.34; F2 9.87 7.49 7.10; O3 8.38 6.92 9.68; C4 7.21 6.97 9.19; O5 6.94 7.85 8.32; H6 6.44 6.26 9.52; O7 10.56 8.71 9.86; C8 9.85 9.46 10.59; O9 8.70 9.81 10.22; H10 10.25 9.82 11.55; O11 10.07 10.46 7.68; C12 9.05 10.81 7.03; O13 8.01 10.08 7.06; H14 9.05 11.73 6.44"}, {"state": "ZrF₄", "formula": "ZrF₄", "bonded_neighbours_Å": {"Zr1": "F5 1.90, F3 1.90, F2 1.90, F4 1.90"}, "bader_charges_e": {"Zr1": 2.75, "F5": -0.69}}]}, "run_times": ["r²SCAN+rVV10 relaxation in our DFT code, with the learned potential PET-MAD choosing the steps, 14 runs (160 to 174 atoms): 61 to 437 s each on 16 vCPUs (AMD EPYC, AMD EPYC 9755, Intel Xeon).", "r²SCAN+rVV10 single point in our DFT code, with a search for lower electronic states, 14 runs (160 to 174 atoms): 142 to 681 s each on 16 vCPUs (AMD EPYC, AMD EPYC 9755, Intel Xeon).", "search for low forms with the learned potential PET-MAD and D3(BJ), 9 runs (160 to 174 atoms): 2,609 to 5,121 s each on 16 vCPUs (AMD EPYC, Intel Xeon).", "search for low forms with the learned potential PET-MAD and D3(BJ) (165 atoms): 3,458 s on 32 vCPUs (AMD EPYC).", "rev-vdW-DF2 single point in our DFT code, with a search for lower electronic states, 5 runs (160 to 174 atoms): 96 to 357 s each on 16 vCPUs (AMD EPYC, AMD EPYC 9755, Intel Xeon).", "RPBE single point in our DFT code, with a search for lower electronic states, 5 runs (160 to 174 atoms): 70 to 166 s each on 16 vCPUs (AMD EPYC, AMD EPYC 9755, Intel Xeon).", "HSE06-D3(BJ) single point in our DFT code, with a search for lower electronic states, 2 runs (165 to 174 atoms): 23 to 26 s each on one H100.", "ωB97M-V single point in our DFT code, with a search for lower electronic states, 3 runs (165 to 174 atoms): 79 to 89 s each on one H100.", "HSE06-D3(BJ) single point in our DFT code, with a search for lower electronic states (171 atoms): 2,064 s on 16 vCPUs (Intel Xeon).", "a run of our DFT code that needed more memory (171 atoms): 1,454 s on 16 vCPUs (Intel Xeon).", "search for a molecule's low forms with the learned potential OrbMol-v2, 4 runs (2 to 14 atoms): 11 to 31 s each on 8 vCPUs (AMD EPYC, Intel Xeon).", "r²SCAN+rVV10 relaxation of a molecule in our DFT code, with the learned potential OrbMol-v2 choosing the steps, 5 runs (2 to 14 atoms): 12 to 46 s each on 16 vCPUs (AMD EPYC, Intel Xeon).", "r²SCAN+rVV10 single point of a molecule in our DFT code, with a search for lower electronic states, 3 runs (2 to 5 atoms): 32 to 44 s each on 8 vCPUs (AMD EPYC).", "rev-vdW-DF2 single point of a molecule in our DFT code, with a search for lower electronic states, 3 runs (2 to 5 atoms): 18 to 21 s each on 8 vCPUs (AMD EPYC).", "RPBE single point of a molecule in our DFT code, with a search for lower electronic states, 3 runs (2 to 5 atoms): 9 to 13 s each on 8 vCPUs (AMD EPYC).", "HSE06-D3(BJ) single point of a molecule in our DFT code, with a search for lower electronic states, 2 runs (2 to 5 atoms): 19 to 28 s each on 8 vCPUs (AMD EPYC).", "ωB97M-V single point of a molecule in our DFT code, with a search for lower electronic states, 2 runs (2 to 5 atoms): 66 to 72 s each on 8 vCPUs (AMD EPYC).", "HSE06-D3(BJ) single point in our DFT code, with a search for lower electronic states, 2 runs (160 atoms): 21 to 22 s each on one H200.", "ωB97M-V single point in our DFT code, with a search for lower electronic states, 2 runs (160 atoms): 59 to 61 s each on one H200.", "r²SCAN+rVV10 single point of a molecule in our DFT code, with a search for lower electronic states, 2 runs (14 atoms): 77 to 153 s each on 16 vCPUs (AMD EPYC, Intel Xeon).", "rev-vdW-DF2 single point of a molecule in our DFT code, with a search for lower electronic states (14 atoms): 33 s on 16 vCPUs (Intel Xeon).", "RPBE single point of a molecule in our DFT code, with a search for lower electronic states (14 atoms): 18 s on 16 vCPUs (Intel Xeon).", "HSE06-D3(BJ) single point of a molecule in our DFT code, with a search for lower electronic states (14 atoms): 43 s on 16 vCPUs (AMD EPYC).", "ωB97M-V single point of a molecule in our DFT code, with a search for lower electronic states (14 atoms): 216 s on 16 vCPUs (Intel Xeon).", "HSE06-D3(BJ) single point of a molecule in our DFT code, with a search for lower electronic states (5 atoms): 12 s on one H200.", "ωB97M-V single point of a molecule in our DFT code, with a search for lower electronic states (5 atoms): 14 s on one H200.", "r²SCAN+rVV10 single point of the bulk crystal in our DFT code, with a search for lower electronic states (30 atoms): 18 s on 16 vCPUs (AMD EPYC).", "rev-vdW-DF2 single point of the bulk crystal in our DFT code, with a search for lower electronic states (30 atoms): 11 s on 16 vCPUs (AMD EPYC).", "RPBE single point of the bulk crystal in our DFT code, with a search for lower electronic states (30 atoms): 10 s on 16 vCPUs (AMD EPYC).", "HSE06-D3(BJ) single point of the bulk crystal in our DFT code, with a search for lower electronic states (30 atoms): 23 s on one H200.", "ωB97M-V single point of the bulk crystal in our DFT code, with a search for lower electronic states (30 atoms): 36 s on one H200."]}